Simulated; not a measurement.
{"formula": "LiNpF4", "space_group": "C2/c", "property": "altermagnetism and spin splitting", "method": {"name": "r²SCAN+U (U = 1 eV on Np)", "program": "dft", "known_error": "Its classing of a given order agreed with a second analysis for all 137 antiferromagnets in our tests, so it is as sure as the calculated order and structure."}, "notes": ["In the calculated order, spins are opposed in all of the Np–Np pairs at 3.91 Å and in none at 5.24 Å. The real crystal's pattern can be another.", "The values leave out spin–orbit coupling.", "The remaining notes are on the crystal's structure and ground state.", "The moments on neptunium are the spins alone, without the orbital moment, which opposes the spin and is usually as large or larger. The real moments on neptunium, and their order, may be quite different, or they may vanish.", "An order of f orbitals can distort a crystal far more here than it really does.", "With spin–orbit coupling a gap in r²SCAN+U is usually too narrow, so it needn't be nearer the real one than the gap without.", "r²SCAN+U can choose the wrong magnetic order, or give one to a crystal that really has none."], "structure": {"cell": {"a": 7.437, "b": 11.539, "c": 5.239, "beta": 134.07}, "sites": [["Li", "4e", 0, 0.1215, 0.25], ["Np", "4e", 0, 0.6257, 0.25], ["F", "8f", 0.153, 0.2063, 0.1337], ["F", "8f", 0.2275, 0.4557, 0.3223]], "relaxed_in": "r²SCAN+U (U = 1 eV on Np)", "starting_structure": "a calculated one from the Alexandria database"}, "values": {"is_altermagnet": false, "largest_spin_moment_within_a_sphere_μB": 3.5}, "ground_state": {"method": "r²SCAN+U", "program": "dft", "energy_above_hull_meV_per_atom": 55, "magnetic_order": "antiferromagnetic"}, "notes_on_the_results": {"notes": ["It isn't an altermagnet, since an inversion takes one spin's atoms to the other's, which makes the two spins' bands the same at every k-point. None of the orders that were searched is one."]}}